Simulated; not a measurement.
{"title": "Further dissociation, on bare β-Si₃N₄(0001): first InMe₃ dissociates at its bond to Me; and in this step the fragment gives Me to the face", "sort": "further dissociation", "process": "Steps of this sort occur in chemical vapour and atomic layer deposition. These molecules and this surface are one of many combinations that were calculated for comparison, and need not be a working process.", "equation": "InMe₂* → InMe* + Me*", "notation": "A star marks what is bound to the surface. Me is methyl.", "surface": "bare β-Si₃N₄(0001), carrying the product of InMe₃ → InMe₂* + Me*. Its In atom is bonded to two N of the face's own", "molecules": ["InMe₃, trimethylindium (TMIn)"], "series": [{"series": "on several surfaces: first InMe₃ dissociates at its bond to Me; and in this step the fragment gives Me to the face", "what_changes": "the surface", "here": "bare β-Si₃N₄(0001)"}, {"series": "on bare β-Si₃N₄(0001): first MMe₃ dissociates at its bond to Me; and in this step the fragment gives Me to the face", "what_changes": "the central atom M", "here": "In"}, {"series": "on bare β-Si₃N₄(0001): InMe₃ loses one Me after another, the first as it arrives from the gas", "what_changes": "the number of ligands already lost", "here": 1}], "method": {"slab": "The slab was cut from the bulk crystal, with five atomic planes. Its lowest layers are held at the bulk's places, and their cut bonds are capped with H. Its top was annealed with the learned potential PET-MAD-S 1.6, and r²SCAN+rVV10 then chose among several forms. The cell has r²SCAN+rVV10's own lattice constants. This is the cleaved face, whose threefold Si and twofold N atoms have states in the gap. The crystal's own narrow channels run straight through the slab, to its held back. For this record DFT relaxed all but the 60 held atoms of the slab's 136 (InSi₄₅C₃H₂₇N₆₀), in a periodic cell of 13.16 by 13.16 Å at 120° (1.50 nm²) that is 22.5 Å high. Any DFT that went into making the slab beforehand, as for its lattice constants, was done in our DFT code, another plane-wave PAW code.", "dft": "Plane-wave PAW DFT in VASP 6.6.1, with a cutoff of 500 eV, the Γ point alone, Gaussian smearing of 0.01 eV and a dipole correction. The PAW datasets are VASP's C_GW_new, H_GW, In_d, N_GW_new and Si, whose projectors are applied in real space on slabs. Structures were converged on r²SCAN+rVV10's own forces, to 0.03 eV/Å unless a doubt says otherwise, by our optimiser, in which a learned potential only chooses the next point. Each energy is then a single point from a fresh start, with its total moment held at a whole number. Where a closed shell on a slab had orbitals that polarise easily, or a narrow gap, a start with opposed moments was tried too, and a triplet if that won, if the gap was narrow or, in r²SCAN+rVV10, if one atom had filled and empty levels close together. A molecule with a small gap was tried at other total moments. Other methods began from r²SCAN+rVV10's moments, and on a slab kept an open shell's total. The lowest state is given, and that search can miss a lower one. The values in HSE06-D3(BJ), rev-vdW-DF2 and RPBE are such single points on r²SCAN+rVV10's structures, and not those methods' own minima or saddles. RPBE has no dispersion term, so can put a state that dispersion binds, as it does a large adsorbed molecule, far too high. Short launches in RPBE start each run, seed its spins, and print the charges of r²SCAN+rVV10's orbitals, which they then hold still. Their energies and forces, of which VASP can warn, aren't used.", "search": "Paths were searched with the potential PET-MAD (PET-MAD-S 1.6, learned from r²SCAN without spin), with D3(BJ) added. From 6 choices of reacting atoms it relaxed 192 poses with the bonds half made, tried to climb from 9 of them to saddles, and drove the bonds from 20 other starts, and found 17 paths, repeats included. A second learned potential made 129 further searches for saddles. The path that is given began as the second potential's proposal. 5 of the lowest paths were then tried in DFT. The record gives one that runs downhill from the gas if there is one, and otherwise the lowest, preferring those without side reactions. Each saddle has a negative curvature in DFT, and was followed down on both sides. A lower path, or another reaction altogether, may exist.", "zero_point_terms": "They are harmonic, from the vibrations of 16 atoms at and around the reacting bonds, with all the others held. Each is for r²SCAN+rVV10's own states, and needn't suit a method whose value is between others. DFT's are from central differences of 0.03 Å, which soften the turning of an X–H, so that a free H₂'s or HF's reads up to about 200i cm⁻¹. "}, "known_errors": ["This sort of step hasn't been checked against measurements. Where 17 of our saddles' energies from the gas were set against experiments, mostly for small molecules on silicon and metals, r²SCAN+rVV10 was off by 0.38 eV on average (70% of their mean size), and too low in 16. On the same structures the error was 0.30 eV (55%) in rev-vdW-DF2, 0.28 eV (51%) in RPBE. These checks, and any counts of repeated searches, are from calculations in our DFT code, another code. On our DFT code's structures for 81 cases, VASP's barriers and energies differed from that code's by a mean 0.016 eV in r²SCAN+rVV10 (1.4% of their mean size), by 0.009 eV or less in HSE06-D3(BJ) and RPBE (under 1%), and by 0.031 eV in rev-vdW-DF2 (3%). In the 38 quickest of 64 cases that were repeated whole, r²SCAN+rVV10's values differed by a median 0.013 eV (1%). But three of those searches ended with another path or site, and had values up to fourfold, or 1.5 eV, apart.", "In 97 random steps of this kind, searched with one potential, a second search with twice the tries found a path more than 0.1 eV lower, or one with no barrier, in 16, where barriers averaged 0.9 eV. Three slower ones hadn't ended, and neither search can find a mechanism that wasn't among its routes.", "In our DFT code, a finer k-mesh moved barriers and reaction energies by under 0.01 eV on average (under 1%), and by 0.17 eV at most.", "Energies are electronic ones, extrapolated to no smearing, with no zero-point, thermal or entropy terms and no spin–orbit coupling. They hold for this slab and coverage, and the slab's size wasn't varied for this case."], "doubts": ["Some of these results are doubtful; see the notes after them."], "reacting_bonds": {"site_and_mechanism": "towards a Si atom bonded to three N, with the In brought to an N atom bonded to two Si", "bonds_to_form": ["C125–Si88"], "bonds_to_break": ["In124–C125"], "pairs_that_the_search_drew_together": ["In124–N98"]}, "outcome": "One saddle was found on the path.", "values": [{"quantity": "barrier", "definition": "The energy of the saddle less that of the surface before the step.", "eV": {"r²SCAN+rVV10": 1.06, "HSE06-D3(BJ)": 1.1, "rev-vdW-DF2": 1.03, "RPBE": 1.37}, "agreement": "The slab's 3 methods with dispersion span 0.07 eV, or 7% of r²SCAN+rVV10's value.", "zero_point_term_to_add_eV": {"r²SCAN+rVV10": -0.01}}, {"quantity": "reverse barrier", "definition": "The energy of the saddle less that of the path's end.", "eV": {"r²SCAN+rVV10": 1.06, "HSE06-D3(BJ)": 0.71, "rev-vdW-DF2": 1.11, "RPBE": 1.26}, "agreement": "The slab's 3 methods with dispersion span 0.40 eV, or 38% of r²SCAN+rVV10's value.", "zero_point_term_to_add_eV": {"r²SCAN+rVV10": -0.02}}, {"quantity": "reaction energy", "definition": "The energy of the path's end less that of the surface before the step. It's negative where the step releases energy. The product is the minimum in which this path ends, and may not be the lowest.", "eV": {"r²SCAN+rVV10": 0.0, "HSE06-D3(BJ)": 0.39, "rev-vdW-DF2": -0.08, "RPBE": 0.11}, "agreement": "The slab's 3 methods with dispersion disagree on the sign, and span 0.47 eV.", "zero_point_term_to_add_eV": {"r²SCAN+rVV10": 0.01}}, {"quantity": "reaction energy to the lowest product found", "definition": "The same equation's energy, to the lowest product of a separate search over sites and conformers, which a learned potential proposed and DFT relaxed. No path to that product was calculated. Its route or site, before it relaxed: towards a Si atom bonded to three N, with the In brought to an N atom bonded to two Si. In it Si91 is bonded to N104, N76, N94 and C125; N104 is bonded to Si68, Si91 and In124; In124 is bonded to N104, N101 and N74; C125 is bonded to H128, H126, H127 and Si91.", "eV": {"r²SCAN+rVV10": -0.45, "HSE06-D3(BJ)": -0.27, "rev-vdW-DF2": -0.48, "RPBE": -0.35}, "agreement": "The slab's 3 methods with dispersion agree on the sign, and span 0.21 eV, or 47% of r²SCAN+rVV10's value. RPBE, without dispersion, has the same sign as r²SCAN+rVV10."}], "rate_constants": {"about": "log₁₀ of rates in s⁻¹ over one saddle at one site, by harmonic transition-state theory. Each takes its method's energies, and r²SCAN+rVV10's quantum vibrations of the atoms that the zero-point terms cover, with those under 50 cm⁻¹ raised to that. The spread is that of the methods with dispersion. It isn't the whole error, since tunnelling, other paths, anharmonic motion and the other atoms' entropy are left out. None is given where a barrier is too low for the theory, or from a molecule that the method binds by under 3kT. They haven't been checked against measurements, and aren't rates of growth or etching.", "tables": [{"of": "From the surface before the step over the saddle.", "rates": [{"celsius": 100, "log10_per_second": {"r²SCAN+rVV10": -3.0, "HSE06-D3(BJ)": -3.6, "rev-vdW-DF2": -2.6, "RPBE": -7.3}, "spread_in_decades": 1.0}, {"celsius": 200, "log10_per_second": {"r²SCAN+rVV10": -0.1, "HSE06-D3(BJ)": -0.6, "rev-vdW-DF2": 0.2, "RPBE": -3.4}, "spread_in_decades": 0.8}, {"celsius": 300, "log10_per_second": {"r²SCAN+rVV10": 1.8, "HSE06-D3(BJ)": 1.4, "rev-vdW-DF2": 2.1, "RPBE": -1.0}, "spread_in_decades": 0.7}, {"celsius": 400, "log10_per_second": {"r²SCAN+rVV10": 3.2, "HSE06-D3(BJ)": 2.8, "rev-vdW-DF2": 3.4, "RPBE": 0.8}, "spread_in_decades": 0.6}]}, {"of": "Backwards from the path's end over the saddle.", "rates": [{"celsius": 100, "log10_per_second": {"r²SCAN+rVV10": -1.8, "HSE06-D3(BJ)": 2.8, "rev-vdW-DF2": -2.5, "RPBE": -4.6}, "spread_in_decades": 5.3}, {"celsius": 200, "log10_per_second": {"r²SCAN+rVV10": 1.1, "HSE06-D3(BJ)": 4.8, "rev-vdW-DF2": 0.6, "RPBE": -1.1}, "spread_in_decades": 4.2}, {"celsius": 300, "log10_per_second": {"r²SCAN+rVV10": 3.0, "HSE06-D3(BJ)": 6.1, "rev-vdW-DF2": 2.6, "RPBE": 1.2}, "spread_in_decades": 3.5}, {"celsius": 400, "log10_per_second": {"r²SCAN+rVV10": 4.4, "HSE06-D3(BJ)": 7.0, "rev-vdW-DF2": 4.0, "RPBE": 2.9}, "spread_in_decades": 3.0}]}]}, "notes": ["HSE06-D3(BJ)'s exact exchange is on VASP's coarser grid (PRECFOCK = Fast). "], "states": {"about": "All of these are r²SCAN+rVV10's, unless a key names another method. An atom's number is its place in the cell, and a bonded neighbour is any atom within about 1.3 times the sum of the covalent radii, which at a saddle can be a mere contact. Energies count from the surface before the step, with any arriving gas far away. An imaginary wavenumber is from DFT's curvature along a direction that the optimiser's model gave, so its size is roughly a lower limit. Stiff vibrations are the harmonic ones above 1300 cm⁻¹, of the atoms around the reacting bonds alone. An atom's moment is that within its Voronoi cell. A slab's gap and edges are those of the whole thin slab at its k-points, surface states and underside included, so they aren't the material's own. The dipole is the whole cell's, and is positive where its positive end is on top. Bader's charges are from VASP's smooth valence density, in basins that critic2 found, and in tests lay up to 0.23 e from those of our DFT code (about 6% of Si's, and 10% of H's). ", "in_order": [{"state": "the surface before the step", "is": "a minimum", "energy_eV": 0.0, "lengths_Å": {"C125–Si88": 4.64, "In124–C125": 2.13, "In124–N98": 2.56}, "stiff_vibrations_per_cm": [1440, 1442, 3045, 3147, 3158], "bonded_neighbours_Å": {"Si88": "N100 1.59, N82 1.70, N94 1.73", "N98": "Si87 1.64, Si71 1.71, In124 2.56", "In124": "C125 2.13, N101 2.21, N74 2.34, N98 2.56, N104 2.67", "C125": "H128 1.09, H127 1.09, H126 1.09, In124 2.13"}, "bader_charges_e": {"Si88": 2.89, "N98": -2.16, "In124": 1.5, "C125": -0.3}, "gap_eV": {"r²SCAN+rVV10": 2.29, "HSE06-D3(BJ)": 3.15}, "band_edges_from_the_vacuum_eV": {"r²SCAN+rVV10": {"highest_filled": -5.36, "lowest_empty": -3.07}, "HSE06-D3(BJ)": {"highest_filled": -5.88, "lowest_empty": -2.73}}, "dipole_e_Å": -0.65}, {"state": "the path's start", "is": "a minimum", "energy_eV": 0.01, "lengths_Å": {"C125–Si88": 4.66, "In124–C125": 2.13, "In124–N98": 2.55}}, {"state": "the saddle", "is": "a saddle", "energy_eV": 1.06, "lengths_Å": {"C125–Si88": 2.34, "In124–C125": 2.35, "In124–N98": 2.35}, "angles_deg": {"In124–C125–Si88": 118}, "imaginary_wavenumber_per_cm": 275, "stiff_vibrations_per_cm": [1435, 2650, 3134, 3234], "bonded_neighbours_Å": {"Si88": "N100 1.61, N82 1.74, N94 1.78, C125 2.34", "N98": "Si87 1.63, Si71 1.71, In124 2.35", "In124": "N101 2.24, N74 2.33, N98 2.35, C125 2.35, Si65 2.81", "C125": "H126 1.08, H128 1.09, H127 1.12, Si88 2.34, In124 2.35"}, "bader_charges_e": {"Si88": 2.88, "N98": -2.14, "In124": 1.5, "C125": -0.72}, "gap_eV": {"r²SCAN+rVV10": 1.12, "HSE06-D3(BJ)": 1.9}, "dipole_e_Å": -0.41}, {"state": "the path's end", "is": "a minimum", "energy_eV": 0.0, "lengths_Å": {"C125–Si88": 1.85, "In124–C125": 3.34, "In124–N98": 2.66}, "stiff_vibrations_per_cm": [1421, 1429, 2996, 3064, 3154], "bonded_neighbours_Å": {"Si88": "N100 1.66, N82 1.79, N94 1.82, C125 1.85", "N98": "Si87 1.63, Si71 1.71, In124 2.66", "In124": "N101 2.27, N74 2.38, N104 2.56, N98 2.66", "C125": "H126 1.09, H127 1.10, H128 1.10, Si88 1.85"}, "bader_charges_e": {"Si88": 2.99, "N98": -2.13, "In124": 1.18, "C125": -0.73}, "moments_muB": {"cell": 2.0, "In124": 0.51, "N103": 0.31, "N100": 0.26, "N73": 0.14}, "gap_eV": {"r²SCAN+rVV10": 0.35, "HSE06-D3(BJ)": 0.59}, "dipole_e_Å": -0.71}]}, "structures": {"about": "Positions in Å of the reacting groups and the atoms that hold them, with the vacuum along +z. The slab is periodic in its plane, so two bonded atoms may be printed a cell apart. The minima and saddles are r²SCAN+rVV10's.", "the path's start": "Si65 5.10 9.21 11.55; Si71 5.41 6.17 11.57; N74 4.37 7.58 11.64; N82 4.34 4.81 11.54; Si87 7.89 6.25 12.80; Si88 3.91 3.74 12.78; N94 2.25 3.81 13.26; N98 6.27 6.28 13.05; N100 4.69 2.37 13.05; N101 4.49 9.83 13.01; N104 2.26 6.63 13.04; In124 4.47 7.83 13.97; C125 4.04 7.16 15.94; H126 4.94 7.18 16.55; H127 3.65 6.15 15.87; H128 3.28 7.81 16.38", "the saddle": "Si65 5.10 9.21 11.56; Si71 5.43 6.17 11.53; N74 4.37 7.57 11.64; N82 4.37 4.83 11.57; Si87 8.00 6.30 12.74; Si88 3.97 3.90 12.99; N94 2.22 3.83 13.25; N98 6.38 6.38 12.94; N100 4.68 2.45 13.06; N101 4.52 9.80 13.06; N104 2.15 6.64 13.00; In124 4.74 7.74 13.93; C125 4.30 5.54 14.63; H126 5.35 5.24 14.58; H127 3.62 5.80 13.79; H128 3.75 5.29 15.53", "the path's end": "Si65 5.09 9.22 11.56; Si71 5.41 6.17 11.58; N74 4.37 7.59 11.61; N82 4.40 4.78 11.61; Si87 7.92 6.27 12.78; Si88 4.07 3.88 13.12; N94 2.25 3.81 13.24; N98 6.31 6.36 13.01; N100 4.65 2.34 13.00; N101 4.48 9.87 13.00; N104 2.26 6.66 13.03; In124 4.32 7.83 13.98; C125 4.56 4.59 14.76; H126 5.64 4.75 14.85; H127 4.03 5.49 15.07; H128 4.27 3.80 15.46"}, "notes_on_the_results": {"doubts": ["On the prepared surface one Me had left the In atom, which the equations don't show.", "A lower electronic state turned up at the path's end, and was relaxed there. The path itself was followed in a higher one.", "The total spin changes between the saddle and the path's end. The crossing between the spin states wasn't calculated, and may lie higher or slow the step."]}, "run_times": ["search for the lowest product with the learned potential PET-MAD and D3(BJ), 2 runs (136 atoms): 561 to 950 s each on 16 vCPUs (AMD EPYC).", "first guesses at the step's saddles with the learned potential PET-MAD and D3(BJ), 2 runs (136 atoms): 529 to 585 s each on 16 vCPUs (AMD EPYC, Intel Xeon).", "relaxations with a learned potential, and not DFT, 2 runs (136 atoms): 19 to 66 s each on one shared H100.", "checks of the proposed structures with the learned potential PET-MAD and D3(BJ), 3 runs (136 atoms): 28 to 159 s each on 8 vCPUs (AMD EPYC, Intel Xeon).", "r²SCAN+rVV10 relaxation in VASP, with the learned potential PET-MAD choosing the steps, 10 runs (123 to 136 atoms): 320 to 2,599 s each on 32 vCPUs (AMD EPYC, Intel Xeon).", "r²SCAN+rVV10 single point in VASP, after a rough start in RPBE, 13 runs (123 to 136 atoms): 217 to 3,341 s each on 32 vCPUs (AMD EPYC, Intel Xeon).", "r²SCAN+rVV10 relaxation of a molecule in VASP, with the learned potential PET-MAD choosing the steps (13 atoms): 1,842 s on 8 vCPUs (AMD EPYC).", "r²SCAN+rVV10 single point of a molecule in VASP, after a rough start in RPBE (13 atoms): 201 s on 8 vCPUs (AMD EPYC).", "search for the step's paths with the learned potential PET-MAD and D3(BJ) (136 atoms): 7,172 s on 16 vCPUs (AMD EPYC).", "searches for saddles and their ends with a learned potential, and not DFT, 3 runs (136 atoms): 4 to 83 s each on one shared H100.", "turning groups about their bonds, with no energies: 3 s on 4 vCPUs (AMD EPYC).", "r²SCAN+rVV10 search for saddles and their ends in VASP, with the learned potential PET-MAD choosing the steps (136 atoms): 6,053 s on 32 vCPUs (Intel Xeon).", "rev-vdW-DF2 single point in VASP, after a rough start in RPBE, 4 runs (136 atoms): 195 to 458 s each on 16 vCPUs (AMD EPYC, Intel Xeon).", "RPBE single point in VASP, after a rough start in RPBE, 4 runs (136 atoms): 221 to 323 s each on 16 vCPUs (Intel Xeon).", "HSE06-D3(BJ) single point in VASP, after a rough start in RPBE, 4 runs (136 atoms): 476 to 4,759 s each on 32 vCPUs (AMD EPYC).", "r²SCAN+rVV10 force constants by finite differences in VASP, 3 runs (136 atoms): 5,395 to 19,352 s each on 32 vCPUs (AMD EPYC, Intel Xeon)."]}